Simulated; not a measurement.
{"title": "A matched pair for the selective deposition of HfO₂: HfCl₄, with Si(nPr)(OMe)₃ as the inhibitor, on TiSi₂(001) and on SiO₂", "precursor": "HfCl₄ [hafnium tetrachloride]", "inhibitor": "Si(nPr)(OMe)₃ [trimethoxy(propyl)silane]", "co-reactant": "H₂O [water]", "series": ["Selective deposition: HfCl₄ [hafnium tetrachloride], after Si(nPr)(OMe)₃ [trimethoxy(propyl)silane], on two surfaces. The first is each member in turn, and the second is amorphous SiO₂ with 4.1 OH per nm²", "Selective deposition: HfCl₄ [hafnium tetrachloride], after each inhibitor, on two surfaces. The first is bare C54-TiSi₂(001), and the second is amorphous SiO₂ with 4.1 OH per nm²"], "method": "Plane-wave PAW DFT, on periodic slabs. Learned potentials quenched any glass and proposed the poses and paths, and r²SCAN+rVV10 refined the lowest, so it gives the structures, bond lengths and charges. The other functionals' energies are single points on those structures, with hybrids only where the slab has a gap. A lower pose or path may exist, and only a few sorts of first reaction were searched. On a layer those were up to three sorts at what is left of the surface, and one attack on the inhibitor.", "known_errors": "Such calculations failed our test of whether they predict a measured selectivity. A kinetic rule, which we fixed beforehand, turned their energies into a call of growth on one surface, on the other, or with no selectivity. It was right for 22 of 50 published cases (44%), where always saying “no selectivity” is right for 25. Of the 25 selective cases it got 6 and had 3 backwards, and it called 9 of the other 25 selective. Where all the functionals agreed it was right for 19 of 38. On 24 further cases it got 11, as does that same guess. This tests the slabs, the energies and that rule together, and says nothing of any one energy's accuracy. The simpler comparisons of rates that are given here weren't tested themselves, and neither they nor the methods' agreement should be read as a forecast of whether or where a film grows. Each surface is one small, ideal patch, which is taken to stay as it is. A rate is that of the most reactive site that was found, however scarce, so a face with few such sites can seem as reactive as one with many. Steps, grain boundaries, dirt, later reactions, the precursor's decomposition in the gas and the growth of nuclei are left out, so a ratio of first steps' rates isn't a film's selectivity. This method's transition states missed our check against measurements: r²SCAN+rVV10 put 18 of 19, mostly of small molecules on silicon and metals, lower against the gas than experiments do, and was off by 0.38 eV on average (76% of their mean size, or 3.7 decades in a rate at 250 °C), and rev-vdW-DF2 by 0.30 eV (59%). A second check judged r²SCAN+rVV10's mean errors by pass marks that we fixed beforehand. Its measurements are mostly of small molecules, and its desorptions mostly of weakly bound ones, near 200 K. The 55 free-energy barriers to desorption from metals were 22% off, mostly too high, which passes, but is no better than guessing one value for all (rev-vdW-DF2 was 30% off, mostly too low, and misses). Without Au and Ag r²SCAN+rVV10's error is 32%, which would miss. The 31 on bare oxides and graphite were 18% off, which passes (rev-vdW-DF2 was 29% off, and misses). The 20 prefactors of desorption were 1.5 decades off, mostly too high, which only just passes, but is no better than guessing one value for all. The 16 free-energy barriers to a first reaction on metals were 26% off, mostly too low, which misses (rev-vdW-DF2 was 26% off, mostly too low, and misses). The 14 free-energy barriers to a layer's decomposition on metals were 51% off, mostly too high, which misses, and is no better than guessing one value for all (rev-vdW-DF2 was 50% off, and misses). The worst was four times too high, in a perfect layer that left its fragments no free site, and 3 more layers gave no value. The 10 chances that a precursor reacts at a collision were 4.2 decades off, too high in 8, which misses, and is no better than guessing one value for all (rev-vdW-DF2 was 4.0 decades off, too high in 8, and misses). About half of those references are our estimates from the dose that saturates a face, whereas the calculation is for its best site. The 12 chances that H₂ or CH₄ reacts at a collision with a metal were 1.6 decades off, too high in 12, which passes (rev-vdW-DF2 was 1.0 decades off, too high in 10, and passes). The 43 full layers' densities were 27% off, which misses. On metals the outcome was right for 42 of 43 molecules that react on heating, and 18 of 27 that leave whole, which misses. Another 5 of its slowest cases hadn't ended. No rate was checked for a precursor of Mo, Ru or Hf, on a native oxide, or for any precursor on a layer. The TiSi₂(001) slab isn't in its lowest form. The values here count from the slab as it was prepared, unless they say otherwise. We didn't test whether a state has taken a lower form. The SiO₂ slab isn't in its lowest form. The values here count from the slab as it was prepared, unless they say otherwise.", "definitions": "Energies are electronic ones, in eV, with no zero-point term. A binding energy, a top and a reaction energy count from the surface and the molecule apart, and are negative where they lie lower. A reaction's top is its highest saddle, or what stands in for one, and its products may lie higher still. Its barrier is that top above the whole molecule's bound state, as it's given. No barrier was searched between that state and the gas or a path's start, so the desorption barrier is taken as the binding's size. A reaction's values are those of the site where its path was followed, and its product may lie lower at another. A table of the fastest reaction's rates takes each method's own fastest at each temperature. But on a layer each reaction's way in from the gas was followed too, and gives the top where it's the harder step. A layer's loss counts from the intact layer, with any co-reactant apart. It's that of one of the better-held molecules, so a weaker one may go sooner, and the last ones later. A method that has no value for it is given r²SCAN+rVV10's in the fates. Those and the uptakes are a freshly dosed layer's, before any co-reactant. A star marks what is bound to the surface, and ·H a molecule or ligand that has taken up a hydrogen.", "rates": {"about": "Rates are by transition-state theory, from each named method's energies on r²SCAN+rVV10's structures, with a value for each temperature. The spread is the range of the methods' logarithms. rev-vdW-DF2 and optB88-vdW are close kin, so their agreement shows little. Gases are ideal, with their translation, rigid rotation, symmetry number and spin. Calculated vibrations are r²SCAN+rVV10's harmonic ones, of the whole molecule and of the surface's light atoms that it engages. A small imaginary one counts as real, and any under 50 cm⁻¹ is raised to that. Vibrations from the clean face are r²SCAN+rVV10's harmonic ones for the same sort of state without the inhibitor, so they leave out any entropy that crowding takes. Estimated vibrations come from a rule of ours, which turns a gas's rigid motions into soft vibrations and is fitted to calculated ones, so their prefactors are only typical ones. On 919 calculated states, most of them outside that fit, it misses the free energy's thermal part by 12% on average (about 13-fold in a rate at 280 °C), and by far more with bulky ligands, so it's shifted to match a like calculated state where there is one. Every site is taken to cover 0.2 nm², to match the calculated one, to ignore its neighbours and to trap each molecule that strikes it while it's empty. Desorption follows from that by detailed balance. “At once” marks a constant over kT/h, about 10¹³ s⁻¹, where this theory fails and no spread is given. A reaction's rate is how fast an unreacted site is converted for good, if that were its only reaction. A product can fall back until its by-product leaves, or until a further step uses it up, which is assumed to take a second. Only the time that a site spends unreacted is counted, so a rate can exceed that step's. A layer's group that leaves as a molecule counts as lost only once it's in the gas. An H atom that splits off an arriving molecule on a metal is assumed not to return. The rate includes the wait for a molecule, so it can't exceed the collisions, and methods that all reach that limit may still differ on the barrier. Tunnelling, other conformers and a weakly bound molecule's free gliding are left out, so the spread isn't the whole error. These are single steps on an ideal face, and not rates of growth.", "celsius": [150, 250, 350], "pressures_Pa": {"precursor": 10, "inhibitor": 100, "co-reactant": 100}}, "surfaces": {"TiSi₂(001)": {"is": "bare C54-TiSi₂(001)", "note": "This four-layer slab takes a slight (2×1) distortion, which is calculated and not a measured one.", "work_function_eV": {"r²SCAN+rVV10": 3.84}}, "SiO₂": {"is": "amorphous SiO₂ with 4.1 OH per nm²", "note": "This is one patch of 1.5 nm² of one glass, whose sites differ from each other and from other patches'. It has strained small rings, and hollows about 5 Å deep.", "slab's_band_edges_from_the_vacuum_eV": {"r²SCAN+rVV10": {"highest_filled": -8.15, "lowest_empty": -1.93}, "HSE06-D3(BJ)": {"highest_filled": -9.09, "lowest_empty": -1.75}}}}, "precursor_on_the_clean_surfaces": {"TiSi₂(001)": {"cell": "1.57 nm², 96 atoms before the gas, 3×3 k-points and 510 eV", "whole_molecule": {"held_by": "2 bonds between its Hf and the face's Si and 3 bonds between its Cl and the face's Ti", "shortest_distances_Å": {"its Hf to the face's Si": 2.61, "its Cl to the face's Ti": 2.43}, "its_most_stretched_bond": "Hf–Cl, by 18%", "bader_charge_of_the_bound_molecule_e": -0.84, "binding_energy_eV": {"r²SCAN+rVV10": -3.52, "rev-vdW-DF2": -3.29, "optB88-vdW": -3.3, "spread": "0.23 eV (7%)"}, "vibrations": "calculated", "desorption": {"log10_prefactor_per_second_at_250_C": 18.0, "log10_rate_constant_per_second": {"r²SCAN+rVV10": [-22.5, -14.7, -9.5], "rev-vdW-DF2": [-19.8, -12.6, -7.7], "optB88-vdW": [-19.9, -12.6, -7.7], "spread": [2.7, 2.1, 1.8]}}}, "fastest_reaction_by_r²SCAN+rVV10_at_250_C": {"equation": "HfCl₄ → HfCl₃* + Cl*", "doubts": ["Some of these results are doubtful; see the notes after them."], "sort": "scission of its Hf–Cl bond", "lengths_at_its_top_Å": {"Hf–Cl, parting": 4.05}, "bader_charge_of_the_gas's_atoms_at_its_end_e": -1.03, "reaction_energy_eV": {"r²SCAN+rVV10": -3.41, "rev-vdW-DF2": -3.22, "optB88-vdW": -3.22, "spread": "0.19 eV (6%)"}, "vibrations": "calculated and estimated", "log10_prefactor_per_second_at_250_C": 13.5, "notes_on_the_results": {"doubts": ["By r²SCAN+rVV10 at 250 °C its product mostly falls back, so its rate rests on the assumed further step, and would be higher if that is quicker, as when its parts move apart on the metal or one of them desorbs.", "Its product is only a shoulder just past the saddle, and no settled form of it was found.", "Its top has no imaginary vibration among the atoms that were moved, so it's very flat, or needs more of the face to move.", "Its saddle is very loose, or another motion's."]}}}, "SiO₂": {"cell": "1.45 nm², 101 atoms before the gas, 1×1 k-points and 540 eV", "whole_molecule": {"held_by": "2 bonds between its Hf and the face's O and 2 hydrogen bonds between its Cl and the face's H", "shortest_distances_Å": {"its Hf to the face's O": 2.32, "its Cl to the face's H": 2.36}, "its_most_stretched_bond": "Hf–Cl, by 6%", "bader_charge_of_the_bound_molecule_e": -0.04, "binding_energy_eV": {"r²SCAN+rVV10": -1.32, "rev-vdW-DF2": -1.03, "optB88-vdW": -1.28, "HSE06-D3(BJ)": -1.36, "ωB97M-V": -1.44, "spread": "0.41 eV (31%)"}, "vibrations": "calculated", "desorption": {"log10_prefactor_per_second_at_250_C": 17.4, "log10_rate_constant_per_second": {"r²SCAN+rVV10": [3.0, 5.7, 7.6], "rev-vdW-DF2": [6.4, 8.5, 9.9], "optB88-vdW": [3.5, 6.2, 8.0], "HSE06-D3(BJ)": [2.5, 5.4, 7.3], "ωB97M-V": [1.6, 4.6, 6.7], "spread": [4.8, 3.9, 3.2]}}}, "fastest_reaction_by_r²SCAN+rVV10_at_250_C": {"equation": "O–H* + HfCl₄ → O–HfCl₃* + HCl", "sort": "exchange of its Cl with the face's O–H", "lengths_at_its_top_Å": {"O–H, parting": 1.39, "H–Cl, forming": 1.43, "Hf–O, forming": 2.1}, "reaction_energy_with_the_by_product_in_the_gas_eV": {"r²SCAN+rVV10": -0.56, "rev-vdW-DF2": -0.43, "optB88-vdW": -0.59, "HSE06-D3(BJ)": -0.66, "ωB97M-V": -0.67, "spread": "0.24 eV (43%)"}, "desorption_barrier_of_the_by_product_eV": {"r²SCAN+rVV10": 0.5, "rev-vdW-DF2": 0.4, "optB88-vdW": 0.49, "HSE06-D3(BJ)": 0.43, "ωB97M-V": 0.49, "spread": "0.10 eV (20%)"}, "vibrations": "calculated", "log10_prefactor_per_second_at_250_C": 12.5}}}, "inhibitor_on_the_clean_surfaces": {"SiO₂": {"cell": "1.45 nm², 101 atoms before the gas, 1×1 k-points and 540 eV", "whole_molecule": {"held_by": "2 hydrogen bonds between its O and the face's H", "shortest_distances_Å": {"its O to the face's H": 1.68}, "bader_charge_of_the_bound_molecule_e": 0.07, "binding_energy_eV": {"r²SCAN+rVV10": -1.42, "rev-vdW-DF2": -1.36, "optB88-vdW": -1.7, "HSE06-D3(BJ)": -1.54, "ωB97M-V": -1.47, "spread": "0.34 eV (24%)"}, "vibrations": "calculated", "desorption": {"log10_prefactor_per_second_at_250_C": 20.5, "log10_rate_constant_per_second": {"r²SCAN+rVV10": [4.8, 7.8, 9.9], "rev-vdW-DF2": [5.6, 8.5, 10.4], "optB88-vdW": [1.5, 5.2, 7.6], "HSE06-D3(BJ)": [3.4, 6.7, 8.9], "ωB97M-V": [4.3, 7.4, 9.5], "spread": [4.1, 3.3, 2.8]}}}, "fastest_reaction_by_r²SCAN+rVV10_at_250_C": {"equation": "O–H* + Si(nPr)(OMe)₃ → O–Si(nPr)(OMe)₂* + MeOH", "sort": "exchange of its OMe with the face's O–H", "lengths_at_its_top_Å": {"O–H, parting": 1.36, "Si–O, parting": 1.78, "H–O, forming": 1.08, "Si–O, forming": 2.09}, "reaction_energy_with_the_by_product_in_the_gas_eV": {"r²SCAN+rVV10": -0.9, "rev-vdW-DF2": -0.85, "optB88-vdW": -1.02, "HSE06-D3(BJ)": -1.0, "ωB97M-V": -0.91, "spread": "0.17 eV (19%)"}, "desorption_barrier_of_the_by_product_eV": {"r²SCAN+rVV10": 0.4, "rev-vdW-DF2": 0.32, "optB88-vdW": 0.43, "HSE06-D3(BJ)": 0.33, "ωB97M-V": 0.39, "spread": "0.11 eV (27%)"}, "vibrations": "calculated", "log10_prefactor_per_second_at_250_C": 12.0}}}, "inhibitor_layers": {"TiSi₂(001)": {"form": "a layer of SiC₅H₁₃O₂ and CH₃O from Si(nPr)(OMe)₃, held by Si–Si and O–Ti bonds (Si(nPr)(OMe)₃ → SiC₅H₁₃O₂* + CH₃O*)", "doubts": ["Some of these results are doubtful; see the notes after them."], "molecules_in_the_cell": 2, "height_Å": 4.7, "bonds_to_the_face_of_its_largest_fragment": {"Si–Si": {"for_each_molecule": 1.0, "mean_Å": 2.3}, "O–Ti": {"for_each_molecule": 1.5, "mean_Å": 2.22}}, "share_of_the_face_hidden_from_above": 0.78, "widest_opening_from_above_Å": 1.9, "widest_opening_with_one_missing_Å": 8.4, "energy_of_adding_the_first_eV": {"r²SCAN+rVV10": -2.63, "rev-vdW-DF2": -2.63, "optB88-vdW": -2.73, "spread": "0.10 eV (4%)"}, "loss_by_heat": {"equation": "C₅H₁₃O₂Si* → C₃H₇* + C₂H₆O₂Si*", "doubts": ["Some of these results are doubtful; see the notes after them."], "reaction_energy_eV": {"r²SCAN+rVV10": 0.93, "rev-vdW-DF2": 0.97, "optB88-vdW": 0.87, "spread": "0.10 eV (11%)"}, "vibrations": "calculated and estimated", "log10_rate_of_crossing_its_top_per_molecule_per_second": {"r²SCAN+rVV10": [-8.9, -4.7, -1.8], "rev-vdW-DF2": [-7.5, -3.6, -0.9], "optB88-vdW": [-8.9, -4.7, -1.8], "spread": [1.4, 1.1, 0.9]}, "notes_on_the_results": {"doubts": ["By r²SCAN+rVV10 at 250 °C its product mostly falls back, so its rate of crossing is an upper limit on its decomposing by this path.", "Bonds other than its own changed too, and the energies include that.", "In C₅H₁₃O₂Si* → C₃H₇* + C₂H₆O₂Si* nothing was followed to the gas. Its products lie where the path ended, which may be far above their lowest places. So the molecule may decompose nearly as fast as it crosses that top.", "Its molecules also rest on the face by a fully bonded N, O or S. Scissions at that atom weren't searched, so the layer may go far sooner than this."]}}, "loss_by_H₂O": {"equation": "C₅H₁₃O₂Si* + H₂O → C₅H₁₄O₂Si + OH*", "reaction_energy_with_the_by_product_in_the_gas_eV": {"r²SCAN+rVV10": 0.6, "rev-vdW-DF2": 0.57, "optB88-vdW": 0.65, "spread": "0.08 eV (13%)"}, "vibrations": "calculated", "log10_rate_per_molecule_per_second": {"r²SCAN+rVV10": [3.8, 4.2, 3.9], "rev-vdW-DF2": [4.5, 4.2, 3.9], "optB88-vdW": [4.6, 4.3]}}, "notes_on_the_results": {"doubts": ["Its first molecule's energy is -2.63 eV in r²SCAN+rVV10, where the separate calculation of its reactions on the clean face gave -2.15, at another site or in another pose or cell."]}}, "SiO₂": {"form": "a layer of SiC₅H₁₃O₂ from Si(nPr)(OMe)₃, held by Si–O bonds, in place of some of the face's H (Si(nPr)(OMe)₃ + H* → SiC₅H₁₃O₂* + CH₄O)", "molecules_in_the_cell": 4, "molecules_per_nm2": 2.8, "height_Å": 4.7, "bonds_to_the_face": {"Si–O": {"for_each_molecule": 1.0, "mean_Å": 1.64}}, "hydrogen_bonds": {"the face's O–H to its O": {"for_each_molecule": 0.2, "mean_Å": 1.66}}, "share_of_the_face_hidden_from_above": 0.97, "widest_opening_from_above_Å": 0.7, "widest_opening_with_one_missing_Å": 4.2, "face's_protons_left_in_the_cell": {"O–H": 2}, "energy_of_adding_the_first_eV": {"r²SCAN+rVV10": -0.97, "rev-vdW-DF2": -0.94, "optB88-vdW": -1.12, "HSE06-D3(BJ)": -1.1, "ωB97M-V": -1.0, "spread": "0.18 eV (19%)"}, "loss_by_heat": {"equation": "C₅H₁₃O₂Si* + H* → C₃H₈ + C₂H₆O₂Si*", "doubts": ["The step C₅H₁₃O₂Si* + H* → C₃H₈ + C₂H₆O₂Si* uses up a cell's 2 remaining acidic H, so by itself it can take at most 2 of its 4 molecules, and only thins the layer.", "Some of these results are doubtful; see the notes after them."], "reaction_energy_with_the_by_product_in_the_gas_eV": {"r²SCAN+rVV10": -0.63, "rev-vdW-DF2": -0.66, "optB88-vdW": -0.49, "HSE06-D3(BJ)": -0.66, "ωB97M-V": -0.55, "spread": "0.17 eV (27%)"}, "vibrations": "calculated", "log10_rate_per_molecule_per_second": {"r²SCAN+rVV10": [-17.2, -11.5, -7.6], "rev-vdW-DF2": [-16.5, -10.9, -7.1], "optB88-vdW": [-17.7, -11.9, -8.0], "HSE06-D3(BJ)": [-17.9, -12.1, -8.1], "ωB97M-V": [-19.4, -13.3, -9.1], "spread": [2.9, 2.0]}, "notes_on_the_results": {"doubts": ["A stretch of its way has no located saddle, and a higher one may lie there.", "The step C₅H₁₃O₃Si* + H* → C₅H₁₄O₃Si uses up a cell's 2 remaining acidic H, so by itself it can take at most 2 of its 4 molecules, and only thins the layer.", "The layer is crowded, in that its weakest molecule gains 0.3 eV less than a lone one in r²SCAN+rVV10. Any one molecule's loss can relieve that, so a fast loss may only thin the layer."]}}, "loss_by_H₂O": {"equation": "C₅H₁₃O₂Si* + H₂O → C₅H₁₄O₃Si + H*", "doubts": ["Some of these results are doubtful; see the notes after them."], "reaction_energy_with_the_by_product_in_the_gas_eV": {"r²SCAN+rVV10": 1.01, "rev-vdW-DF2": 0.88, "optB88-vdW": 1.29, "HSE06-D3(BJ)": 1.08, "ωB97M-V": 1.17, "spread": "0.41 eV (41%)"}, "vibrations": "calculated", "log10_rate_per_molecule_per_second": {"r²SCAN+rVV10": [-9.8, -7.7, -6.3], "rev-vdW-DF2": [-10.0, -7.9, -6.5], "optB88-vdW": [-10.1, -8.0, -6.5], "HSE06-D3(BJ)": [-11.5, -9.1, -7.5], "ωB97M-V": [-11.2, -8.8, -7.3], "spread": [1.7, 1.4, 1.2]}, "notes_on_the_results": {"doubts": ["The layer is crowded, in that its weakest molecule gains 0.3 eV less than a lone one in r²SCAN+rVV10. Any one molecule's loss can relieve that, so a fast loss may only thin the layer."]}}, "notes_on_the_results": {"doubts": ["By r²SCAN+rVV10 this form wouldn't be taken up in 100 s at 100 Pa and then stay for a second, between 100 and 300 °C, so the layer may not form."]}}}, "precursor_on_a_full_layer": {"TiSi₂(001)": {"cell": "1.57 nm², with 148 atoms in the slab and its layer, 2×2 k-points and a cutoff of 540 eV", "not_searched": ["No further reaction was searched, since in the learned potential the precursor reacts freely with the face itself."], "whole_molecule": {"held_by": "bonding of its Hf to an inhibitor's O, bonding of its Cl to the face's Ti and bonding of its Hf to an inhibitor's C", "shortest_distances_Å": {"its Hf to an inhibitor's C": 2.83, "its Cl to the face's Ti": 2.58, "its Hf to an inhibitor's O": 2.11}, "height_of_its_Hf_above_the_undisturbed_layer's_highest_heavy_atom_Å": 0.7, "binding_energy_eV": {"r²SCAN+rVV10": -1.35, "rev-vdW-DF2": -1.21, "optB88-vdW": -1.4, "spread": "0.19 eV (14%)"}, "vibrations": "estimated", "desorption": {"log10_prefactor_per_second_at_250_C": 17.6, "log10_rate_constant_per_second": {"r²SCAN+rVV10": [2.9, 5.7, 7.6], "rev-vdW-DF2": [4.6, 7.1, 8.8], "optB88-vdW": [2.3, 5.2, 7.2], "spread": [2.3, 1.9, 1.6]}}}}, "SiO₂": {"note": "These take the layer as given, though r²SCAN+rVV10 doesn't show it to stay at 150 or 250 or 350 °C.", "cell": "1.45 nm², with 181 atoms in the slab and its layer, 1×1 k-points and a cutoff of 540 eV", "whole_molecule": {"held_by": "bonding of its Hf to an inhibitor's O", "shortest_distances_Å": {"its Hf to an inhibitor's O": 2.26}, "height_of_its_Hf_above_the_undisturbed_layer's_highest_heavy_atom_Å": 0.4, "bader_charge_of_the_bound_molecule_e": -0.06, "binding_energy_eV": {"r²SCAN+rVV10": -0.94, "rev-vdW-DF2": -0.78, "optB88-vdW": -1.01, "HSE06-D3(BJ)": -0.94, "ωB97M-V": -1.05, "spread": "0.27 eV (29%)"}, "vibrations": "estimated", "desorption": {"log10_prefactor_per_second_at_250_C": 19.0, "log10_rate_constant_per_second": {"r²SCAN+rVV10": [7.6, 9.8, 11.3], "rev-vdW-DF2": [9.6, 11.4, 12.6], "optB88-vdW": [6.9, 9.2, 10.8], "HSE06-D3(BJ)": [7.7, 9.9, 11.4], "ωB97M-V": [6.3, 8.8, 10.4], "spread": [3.3, 2.6, 2.2]}}}, "fastest_reaction_by_r²SCAN+rVV10_at_250_C": {"equation": "O–H* + HfCl₄ → O–HfCl₃* + HCl", "doubts": ["Some of these results are doubtful; see the notes after them."], "sort": "exchange of its Cl with the face's O–H", "lengths_at_its_top_Å": {"O–H, parting": 1.07, "H–Cl, forming": 1.7, "Hf–O, forming": 2.22}, "reaction_energy_with_the_by_product_in_the_gas_eV": {"r²SCAN+rVV10": 0.27, "rev-vdW-DF2": 0.54, "optB88-vdW": 0.38, "HSE06-D3(BJ)": 0.27, "ωB97M-V": -0.01, "spread": "0.55 eV (204%)"}, "desorption_barrier_of_the_by_product_eV": {"r²SCAN+rVV10": 0.41, "rev-vdW-DF2": 0.32, "optB88-vdW": 0.44, "HSE06-D3(BJ)": 0.35, "ωB97M-V": 0.37, "spread": "0.12 eV (29%)"}, "vibrations": "calculated and from the clean face and estimated", "log10_prefactor_per_second_at_250_C": 13.1, "notes_on_the_results": {"doubts": ["Its saddle wasn't followed down to the reactants and the products."]}}, "other_reactions": [{"equation": "O–[C₅H₁₃O₂Si]* + HfCl₄ → O–HfCl₃* + [C₅H₁₃O₂Si]Cl, where the inhibitor's group is in square brackets", "doubts": ["Some of these results are doubtful; see the notes after them."], "r²SCAN+rVV10": {"reaction_energy_with_the_by_product_in_the_gas_eV": -0.13}, "notes_on_the_results": {"doubts": ["In the learned potential its products didn't keep the equation's bonds while they lay together on the surface, so only their energy apart is given.", "Other bonds changed too, or an inhibitor was pushed up, and the energies include that."]}}]}}, "precursor_on_a_layer_with_one_molecule_missing": {"TiSi₂(001)": {"cell": "1.57 nm², with 122 atoms in the slab and its layer, 2×2 k-points and a cutoff of 540 eV", "not_searched": ["No further reaction was searched, since in the learned potential the precursor reacts freely with the face itself.", "The products of scission of its Hf–Cl bond didn't keep their bonds as DFT relaxed them."], "whole_molecule": {"held_by": "bonding of its Hf to the face's Si and bonding of its Cl to the face's Ti", "shortest_distances_Å": {"its Cl to the face's Ti": 2.45, "its Hf to the face's Si": 2.6}, "height_of_its_Hf_above_the_undisturbed_layer's_highest_heavy_atom_Å": -1.5, "bader_charge_of_the_bound_molecule_e": -0.95, "binding_energy_eV": {"r²SCAN+rVV10": -3.91, "rev-vdW-DF2": -3.65, "optB88-vdW": -3.74, "spread": "0.26 eV (7%)"}, "vibrations": "estimated", "desorption": {"log10_prefactor_per_second_at_250_C": 17.6, "log10_rate_constant_per_second": {"r²SCAN+rVV10": [-27.6, -18.9, -13.1], "rev-vdW-DF2": [-24.5, -16.4, -11.0], "optB88-vdW": [-25.6, -17.3, -11.7], "spread": [3.1, 2.5, 2.1]}}}, "fastest_reaction_by_r²SCAN+rVV10_at_250_C": {"equation": "HfCl₄ → its products* (Hf–Cl parted)", "doubts": ["Some of these results are doubtful; see the notes after them."], "sort": "the reaction of a pose as DFT relaxed it", "reaction_energy_eV": {"r²SCAN+rVV10": -3.81, "rev-vdW-DF2": -3.53, "optB88-vdW": -3.63, "spread": "0.28 eV (7%)"}, "vibrations": "estimated", "notes_on_the_results": {"doubts": ["No barrier was found on the path to its product. By r²SCAN+rVV10 at 250 °C its product mostly falls back, so its rate rests on the assumed further step, and would be higher if that is quicker.", "That nothing hinders its way from the gas is the learned potential's finding alone.", "Other bonds changed too, or an inhibitor was pushed up, and the energies include that."]}}}, "SiO₂": {"note": "These take the layer as given, though r²SCAN+rVV10 doesn't show it to stay at 150 or 250 or 350 °C.", "cell": "1.45 nm², with 161 atoms in the slab and its layer, 1×1 k-points and a cutoff of 540 eV", "whole_molecule": {"held_by": "bonding of its Hf to the face's O", "shortest_distances_Å": {"its Hf to the face's O": 2.23}, "height_of_its_Hf_above_the_undisturbed_layer's_highest_heavy_atom_Å": -2.6, "bader_charge_of_the_bound_molecule_e": -0.07, "binding_energy_eV": {"r²SCAN+rVV10": -1.26, "rev-vdW-DF2": -1.04, "optB88-vdW": -1.33, "HSE06-D3(BJ)": -1.35, "ωB97M-V": -1.37, "spread": "0.33 eV (26%)"}, "vibrations": "estimated", "desorption": {"log10_prefactor_per_second_at_250_C": 17.6, "log10_rate_constant_per_second": {"r²SCAN+rVV10": [2.3, 5.3, 7.2], "rev-vdW-DF2": [5.0, 7.5, 9.1], "optB88-vdW": [1.5, 4.6, 6.7], "HSE06-D3(BJ)": [4.4, 6.5], "ωB97M-V": [1.0, 4.2, 6.3]}}}, "fastest_reaction_by_r²SCAN+rVV10_at_250_C": {"equation": "O–H* + HfCl₄ → O–HfCl₃* + HCl", "doubts": ["Some of these results are doubtful; see the notes after them."], "sort": "exchange of its Cl with the face's O–H", "lengths_at_its_top_Å": {"O–H, parting": 1.35, "H–Cl, forming": 1.43, "Hf–O, forming": 2.03}, "reaction_energy_with_the_by_product_in_the_gas_eV": {"r²SCAN+rVV10": -0.79, "rev-vdW-DF2": -0.67, "optB88-vdW": -0.93, "HSE06-D3(BJ)": -0.94, "ωB97M-V": -0.95, "spread": "0.28 eV (35%)"}, "desorption_barrier_of_the_by_product_eV": {"r²SCAN+rVV10": 0.34, "rev-vdW-DF2": 0.3, "optB88-vdW": 0.36, "HSE06-D3(BJ)": 0.34, "ωB97M-V": 0.31, "spread": "0.06 eV (18%)"}, "vibrations": "calculated and from the clean face and estimated", "log10_prefactor_per_second_at_250_C": 13.1, "notes_on_the_results": {"doubts": ["Its saddle wasn't followed down to the reactants and the products."]}}, "other_reactions": [{"equation": "O–[C₅H₁₃O₂Si]* + HfCl₄ → O–HfCl₃* + [C₅H₁₃O₂Si]Cl, where the inhibitor's group is in square brackets", "doubts": ["Some of these results are doubtful; see the notes after them."], "r²SCAN+rVV10": {"reaction_energy_with_the_by_product_in_the_gas_eV": -0.08}, "notes_on_the_results": {"doubts": ["Its saddle wasn't followed down to the reactants and the products."]}}]}}, "comparison": {"about": "These are calculated steps on ideal slabs, and no forecast of whether or where a film grows, even where the methods agree. A rule that we built on such steps called 22 of 50 published cases of selective deposition rightly (44%), where always saying “no selectivity” gets 25. What follows comes from the same states as the rates above. The precursor's uptake is how often an empty site gains it for at least a second. Where the bound molecule stays that long, every collision is assumed to count, less any that a calculated saddle before that state turns back. Otherwise it's the collisions times the chance of its likeliest reaction that leaves its central atom there. It has a range where a product can fall back or carry that atom off, or where the whole molecule, if it ignored its neighbours, would fill most sites but leaves within a second, as the further step that uses that state up takes a second or no time. Where r²SCAN+rVV10 has a by-product leave within that second, its calculated exit is the further step, and gives no range. By our own criterion the inhibitor stays where a lone molecule takes the layer's form within 100 s at 100 Pa, and then can't return to the gas within a second. A form that loses an H to a metal, or an acidic one to a bare metallic nitride's N or a metal's adsorbed O (whose hop to the metal is assumed), stays instead unless it's over 0.2 eV uphill in free energy, with that H adsorbed or gone as H₂ at 0.1 Pa, and always where we lack the H's energy. The layer is then taken to be complete, unless heat removes one of its molecules, or takes one over the top of a scission on a metal (other than a β hydrogen's), within a second, which may only thin it, and the precursor then has no rate. Nor has it where a form that wouldn't last crosses such a top, or loses one of two fragments other than H, sooner than it returns to the gas. Otherwise, where no form stays the surface is taken to be clean, though a few molecules may still break there, and where only another form does, whose layer wasn't calculated, the precursor has no rate. A layer is full by our own cut-off on what a further molecule gains, and a missing molecule's site is as it was before the inhibitor came. Further bonds, cross-links and reactions of a molecule's leftover ligands are left out, and only a few sorts of loss were searched. A form that has given off a by-product is assumed not to return, though on a hydroxylated oxide it might, by taking a neighbouring OH's proton.", "the_inhibitor's_fate": {"TiSi₂(001)": {"note": "These leave out a possible way of decomposing, which wasn't searched.", "r²SCAN+rVV10": ["stays", "stays", "stays"], "rev-vdW-DF2": ["stays", "stays", "stays"], "optB88-vdW": ["stays", "stays", "stays"]}, "SiO₂": {"r²SCAN+rVV10": ["reacts too slowly to stay", "reacts too slowly to stay", "reacts too slowly to stay"], "rev-vdW-DF2": ["reacts too slowly to stay", "reacts too slowly to stay", "reacts too slowly to stay"], "optB88-vdW": ["reacts too slowly to stay", "stays", "stays"], "HSE06-D3(BJ)": ["reacts too slowly to stay", "reacts too slowly to stay", "reacts too slowly to stay"], "ωB97M-V": ["reacts too slowly to stay", "reacts too slowly to stay", "reacts too slowly to stay"]}}, "log10_of_the_precursor's_uptake_on_TiSi₂(001)_over_that_on_SiO₂": {"without the inhibitor": {"r²SCAN+rVV10": [0.0, 0.0, 0.0], "rev-vdW-DF2": [0.1, 0.4, 1.0], "optB88-vdW": [0.0, 0.0, 0.1], "spread": [0.1, 0.4, 1.0]}}, "at_250_C": {"the inhibitor": "By r²SCAN+rVV10, on TiSi₂(001) the inhibitor stays, and on SiO₂ it reacts too slowly to stay. On TiSi₂(001) the layer's form lasts only by the energy of its own first molecule, which is lower than that of the product that the reaction's path reached. On TiSi₂(001) H₂O removes a better-held molecule of the layer in about 10^-4 s (C₅H₁₃O₂Si* + H₂O → C₅H₁₄O₂Si + OH*, +0.6 eV). What that leaves can differ from the calculated gap. On TiSi₂(001) the layer may decompose far sooner than calculated, by a scission that wasn't searched. On TiSi₂(001) each of its molecules keeps a reactive group on its Si, whose further reactions are left out. On SiO₂ the inhibitor would react in about 10^3.2 s, so a longer dose or a slightly lower barrier would leave some of it. By optB88-vdW, on SiO₂ it stays.", "without the inhibitor": "By r²SCAN+rVV10, on TiSi₂(001) the precursor binds by 3.5 eV and stays, and is assumed to be taken up at every collision, which is an upper limit, as any barrier on its way in is left out. On SiO₂ the precursor is taken up by reacting (O–H* + HfCl₄ → O–HfCl₃* + HCl), at about 10^4 s⁻¹. Its calculated uptake is within tenfold on the two by all 3 methods. It's over 1 s⁻¹ on both by all 3 methods."}}}